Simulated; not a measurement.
{"formula": "Cr4SbSe8", "space_group": "R-3m", "property": "relaxed structure and formation energy", "method": {"name": "r²SCAN", "program": "dft", "known_error": "On magnetic metals in our tests, it missed measured formation enthalpies by 0.08 eV per atom and volumes by 2% on average. Its competing phases and elements may have used any of our builds. Put on one zero, their energies agreed within 0.13 meV per atom in nine of ten, but about one magnetic run in fifty ended in another state."}, "notes": ["A learned potential took the relaxation's first steps, and DFT finished it. No distortion of lower symmetry was looked for, except any that an order of spins or orbitals brings, so the crystal may be unstable against one.", "The values with spin–orbit coupling rest on a further run, with no atom moved and the spins started along c. All the others leave it out.", "The hull is built from a list of measured and predicted phases of these elements, in the same method. Most of those were relaxed by a learned potential and then loosely by DFT, which in a few left the potential's cell as it was.", "In our tests the cohesive energies of 22 transition metals missed by 0.4 eV per atom on average, and a compound carries its elements' errors in proportion.", "The states at the Fermi level are averaged over about 0.1 eV.", "A label such as Cr1 counts that element's sites, in the structure's order.", "Our list of phases has no other structure of this formula, so none was compared.", "Without a U, r²SCAN can turn an insulating sulfide or selenide with moments into a metal, as r²SCAN did GaV₄S₈ in our tests, though most such metals had no gap in HSE06 either.", "r²SCAN can give a metal moments that are too large, or that the real one lacks, and can choose the wrong order."], "values": {"formation_energy_eV_per_atom": -0.632, "energy_above_hull_meV_per_atom": 72, "cohesive_energy_eV_per_atom": 3.46, "band_gap_eV": 0.0, "states_at_fermi_level_per_eV_per_atom": 0.4, "unenhanced_sommerfeld_coefficient_mJ_per_K2_per_mol_of_atoms": 0.95, "density_g_per_cm3": 5.29, "volume_Å3_per_atom": 23.24, "magnetic_order": "ferromagnetic", "kind_of_order_is_decided_in_this_method": true, "net_moment_μB_per_formula_unit": 11.02, "formation_energy_with_spin_orbit_eV_per_atom": -0.632, "band_gap_with_spin_orbit_eV": 0.0, "states_at_fermi_level_with_spin_orbit_per_eV_per_atom": 0.41, "dimensions_of_bonding": 3, "is_polar": false, "nearest_neighbours_Å": {"Cr–Se": 2.53, "Sb–Se": 2.8}, "neighbours": {"Cr1": "6 Se at 2.55 Å [CrSe₆ octahedron]", "Cr2": "6 Se (4 at 2.53 and 2 at 2.54 Å) [CrSe₆ octahedron]", "Sb": "6 Se at 2.80 Å [SbSe₆ octahedron, angles 80 to 100°]", "Se1": "3 Cr at 2.54 Å", "Se2": "3 Cr (2 at 2.53 and 1 at 2.55 Å) and 1 Sb at 2.80 Å"}, "shortest_distances_of_other_pairs_Å": {"Cr–Cr": 3.64, "Cr–Sb": 3.91}, "lowest_mixture_of_other_formulas": [{"formula": "Cr2Se3", "space_group": "R-3", "share_of_atoms": 0.577, "formation_energy_eV_per_atom": -0.834, "structure_is_from": "the Materials Project"}, {"formula": "CrSbSe3", "space_group": "Pnma", "share_of_atoms": 0.385, "formation_energy_eV_per_atom": -0.582, "structure_is_from": "the Materials Project"}, {"formula": "Se", "share_of_atoms": 0.038}], "energy_above_that_mixture_meV_per_atom": 72}, "structure": {"cell": {"a": 7.274, "c": 19.778}, "sites": [["Cr", "3a", 0, 0, 0], ["Cr", "9e", 0.5, 0, 0], ["Sb", "3b", 0, 0, 0.5], ["Se", "6c", 0, 0, 0.2609], ["Se", "18h", 0.1658, 0.8342, 0.5945]], "relaxed_in": "r²SCAN", "before_relaxation": {"source": "a calculated one from the Alexandria database", "space_group": "R-3m", "cell": {"a": 7.286, "c": 20.134}, "sites": [["Cr", "3a", 0, 0, 0], ["Cr", "9e", 0.5, 0, 0], ["Sb", "3b", 0, 0, 0.5], ["Se", "6c", 0, 0, 0.263], ["Se", "18h", 0.1653, 0.8347, 0.5958]]}}, "notes_on_the_results": {"notes": ["Through its 6 Se, Cr1 shares edges with 6 Cr, and corners with 6 Sb. Through its 6 Se, Cr2 shares edges with 6 Cr and 2 Sb. Through its 6 Se, Sb shares edges with 6 Cr, and corners with 6 Cr.", "The formation energy is relative to antiferromagnetic bcc Cr, rhombohedral Sb and trigonal Se."]}, "run_times": {"relaxation_and_ground_state": ["The learned potential PET-OMat, first guess at the structure, which DFT may not use (13 atoms): 9 s on 4 vCPUs (Intel Xeon).", "r²SCAN single point (13 atoms, 50 k-points, spin-polarised): 18 s on 4 vCPUs (Intel Xeon).", "r²SCAN single point, 16 runs (spin-polarised): from 6 s (13 atoms, 196 k-points, light settings) to 72 s (26 atoms, 100 k-points, light settings) on 16 vCPUs, summing to 7.7 min.", "r²SCAN relaxation, 4 runs (spin-polarised): from 15 s (13 atoms, 5×5×5 k-mesh, 5 steps) to 5.4 min (26 atoms, 64 k-points, 7 steps) on 16 vCPUs, summing to 6.7 min.", "r²SCAN single point with band energies, 2 runs (13 atoms, 400 k-points, spin-polarised): 25 s (bands at 101 k-points) and 36 s (bands at 32 k-points) on 16 vCPUs.", "r²SCAN single point with density of states (13 atoms, 4×4×4 k-mesh, 8×8×8 k-mesh for the density of states, spin-polarised): 27 s on 16 vCPUs (Intel Xeon).", "r²SCAN+SOC single point with density of states (13 atoms, 4×4×4 k-mesh, 8×8×8 k-mesh for the density of states): 59 s on 16 vCPUs (Intel Xeon).", "Together these used 4.5 vCPU-hours."]}}